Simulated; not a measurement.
{"formula": "TlBr2", "space_group": "Pnna", "property": "Seebeck coefficient against doping and temperature", "of": {"carriers": "electrons"}, "method": {"name": "Boltzmann equation at a constant relaxation time, on HSE06's bands with spin–orbit coupling, as our own script fitted them to its levels and r²SCAN's", "program": "The DFT code and BoltzTraP2 26.3.1", "known_error": "In our only tests with gaps over 1 eV in r²SCAN, on three oxides and TiCoSb, whose gaps reach 2.2 eV, it fell short of all 14 measured coefficients, typically by a third. Our checks add no k-points between the lines that a note describes, so a value can occasionally be off by several times what they show, above all where many bands cross near an edge, as in a supercell."}, "notes": ["Each mass is that of one parabolic band with as many electrons and the same conductivity or Seebeck coefficient.", "The values without an axis are for grains of all orientations side by side.", "While one sign of carrier conducts, the coefficient depends on how the relaxation time changes with energy, and not on its length. The second set of values has scattering in proportion to the density of states, which in doped crystals missed measurements by more, nearly always falling short, and sometimes had the wrong sign.", "Doping only moves the Fermi level in the static crystal's bands, which is crude at 10²¹ per cm³. Phonon drag and polarons are left out, and whether the crystal can be so doped or so heated isn't calculated.", "The remaining notes are on the crystal's structure and ground state.", "The gap of a halide in r²SCAN+rVV10 is typically 25 to 35% too narrow, by our tests."], "values": {"net_doping_per_cm3": [1e+18, 1e+19, 1e+20, 1e+21], "seebeck_coefficient_microvolt_per_K": {"300 K": [-426, -235, -89, -52], "600 K": [-542, -348, -180, -77], "900 K": [-624, -427, -243, -97]}, "seebeck_coefficient_with_scattering_by_density_of_states_microvolt_per_K": {"300 K": [-375, -186, -35, 12], "600 K": [-461, -265, -86, 7], "900 K": [-523, -326, -139, -13]}, "seebeck_coefficient_by_axis_microvolt_per_K": {"a": {"300 K": [-426, -234, -88, -42], "600 K": [-538, -342, -172, -70], "900 K": [-616, -419, -235, -94]}, "b": {"300 K": [-424, -232, -84, -56], "600 K": [-536, -342, -174, -80], "900 K": [-619, -423, -240, -98]}, "c": {"300 K": [null, null, -97, -56], "600 K": [-555, -360, -193, -81], "900 K": [-637, -440, -255, -98]}}, "conductivity_over_relaxation_time_1e18_per_ohm_m_s": {"300 K": [0.046, 0.45, 4.1, 26], "600 K": [0.04, 0.4, 3.6, 23], "900 K": [0.032, 0.32, 3.0, 20]}, "conductivity_over_relaxation_time_by_axis_1e18_per_ohm_m_s": {"a": {"300 K": [0.048, 0.47, 4.3, 23], "600 K": [0.041, 0.41, 3.7, 21], "900 K": [0.032, 0.32, 2.9, 18]}, "b": {"300 K": [0.051, 0.5, 4.4, 27], "600 K": [0.043, 0.43, 3.8, 24], "900 K": [0.034, 0.34, 3.1, 21]}, "c": {"300 K": [null, null, 3.7, 29], "600 K": [0.036, 0.36, 3.4, 25], "900 K": [0.031, 0.31, 2.9, 22]}}, "fermi_level_above_the_conduction_band_bottom_eV": {"300 K": [-0.06, 0.0, 0.12, 0.32], "600 K": [-0.19, -0.07, 0.08, 0.3], "900 K": [-0.35, -0.17, 0.02, 0.27]}, "conductivity_mass_in_electron_masses": {"300 K": [0.61, 0.62, 0.68, 1.1], "600 K": [0.7, 0.71, 0.78, 1.2], "900 K": [0.88, 0.88, 0.95, 1.4]}, "seebeck_mass_in_electron_masses": {"300 K": [0.59, 0.6, 0.68, 1.8], "600 K": [0.73, 0.74, 0.86, 1.3], "900 K": [0.92, 0.92, 0.99, 1.2]}, "highest_power_factor_over_relaxation_time_1e10_W_per_m_K2_s": {"300 K": 7.5, "600 K": 17, "900 K": 24}, "doping_at_that_power_factor_per_cm3": {"300 K": 8e+20, "600 K": 5e+20, "900 K": 4e+20}, "seebeck_coefficient_at_that_power_factor_microvolt_per_K": {"300 K": -58, "600 K": -105, "900 K": -149}, "with_a_coefficient_of_at_least_100_microvolt_per_K": {"highest_power_factor_over_relaxation_time_1e10_W_per_m_K2_s": {"300 K": 3.2}, "doping_at_that_power_factor_per_cm3": {"300 K": 8e+19}, "seebeck_coefficient_at_that_power_factor_microvolt_per_K": {"300 K": -100}}, "gap_of_these_bands_eV": 2.3}, "structure": {"cell": {"a": 7.986, "b": 10.144, "c": 10.429}, "sites": [["Tl", "4c", 0.25, 0, 0.1779], ["Tl", "4d", 0.676, 0.25, 0.25], ["Br", "8e", -0.0055, 0.0503, 0.3248], ["Br", "8e", 0.1432, 0.6956, 0.4599]], "relaxed_in": "r²SCAN+rVV10", "starting_structure": "a measured one from the Crystallography Open Database"}, "ground_state": {"method": "r²SCAN+rVV10", "program": "dft", "energy_above_hull_meV_per_atom": 1, "magnetic_order": "none"}, "notes_on_the_results": {"notes": ["The bands are r²SCAN's, corrected by a fit to HSE06's own levels at 35 k-points. Near the edges the fit misses a point that is left out of it by about 2 meV, on average.", "The bands have a gap of 2.30 eV, against a gap of 1.73 eV in r²SCAN with spin–orbit coupling.", "Within 0.3 eV of their bottom, the conduction bands have minima at Γ (one valley), at Γ (one valley, 0.16 eV higher) and at the zone-boundary point k = (0.5, 0.5, 0.5) (one valley, shared by 2 bands, 0.27 eV higher). Here k is in the reciprocal axes of the conventional cell. Valleys with a barrier of under 15 meV between them count as one. Where two bands cross, the interpolation can make the crossing look like a valley.", "The sums count the calculated bands' states within 1.2 eV of the band edges, with BoltzTraP2's limit on the Fermi function's argument (fd._FD_XMAX) set to 60. For the second set, our script finds the mean squared velocity at each energy in bins of 0.005 meV, on up to eight randomly shifted k-meshes.", "BoltzTraP2 interpolated the bands from 227 k-points that symmetry leaves distinct, and misses further points near the edges by about 2 meV. The crystal's lattice planes lie up to 10.4 Å apart, so each k-point near a band edge was put on a line of 12 across the zone, at right angles to those planes. As a check, the sums were repeated with lines of half as many, and with a Fourier series that is smoother from one line to the next, each time with other random shifts. That changes the given tables of Seebeck coefficients and conductivities by 4% or less, with a coefficient's size taken as at least 86 μV/K and at most 500. Any that it changes by over 5%, or doesn't give, is null, as is an axis's coefficient wherever its conductivity is. So is any mass or power factor that rests on one, or itself changes by over 10%, or whose best doping isn't settled.", "The highest power factor is sought among the dopings of 10¹⁷ to 10²¹ per cm³ that give the coefficient the carriers' own sign, and leave the Fermi level within 0.5 eV of the gap. At 300 K its coefficient is under 100 μV/K in size, so the carriers' own conduction of heat would leave a poor thermoelectric."]}, "run_times": {"this_property": ["r²SCAN single point (24 atoms, 3×3×3 k-mesh): 26 s on 4 vCPUs (AMD EPYC).", "r²SCAN single point (24 atoms, 54 k-points): 12 s on 16 vCPUs (AMD EPYC).", "r²SCAN single point with band energies, 2 runs (24 atoms, 3×3×3 k-mesh): 8 s (bands at 4 k-points) and 18 s (bands at 47 k-points) on 16 vCPUs (AMD EPYC).", "r²SCAN+SOC single point with band energies, 7 runs (24 atoms, 3×3×3 k-mesh): from 10 s (bands at 4 k-points) to 2.3 min (bands at 40 k-points) on 16 vCPUs, summing to 5.2 min.", "Gaussian-process model of a hybrid's correction to the bands, 3 runs: 1 to 2 s each on 4 vCPUs (Intel Xeon), summing to 4 s.", "HSE06+SOC single point with band energies, 5 runs (24 atoms, 8 k-points, bands at 6 k-points, light settings): 2.2 to 4.0 min each on 32 vCPUs (Intel Xeon), summing to 14 min.", "r²SCAN+SOC single point with band energies, 2 runs (24 atoms, 3×3×3 k-mesh): 1.9 min (bands at 70 k-points) and 3.8 min (bands at 69 k-points) on 16 vCPUs (Intel Xeon).", "BoltzTraP2, band interpolation and Boltzmann transport, 3 runs (24 atoms, 23 bands): from 11 s to 12 s (both of those: 227 irreducible k-points) on 4 vCPUs (Intel Xeon), summing to 34 s.", "BoltzTraP2, band interpolation and search for valleys (24 atoms, 23 bands, 94 irreducible k-points): 2 s on 4 vCPUs (Intel Xeon).", "Together these used 11 vCPU-hours."]}}